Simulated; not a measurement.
{"formula": "YCuO3", "space_group": "Pbcm", "property": "surface energy and band edges", "of": {"face": "(1 1 1)", "termination": "O, with CuO2 at 0.23 Å beneath it as cut"}, "method": {"name": "r²SCAN on a slab, with HSE06 for the band edges that are marked so", "program": "dft", "known_error": "In our tests on ten faces, ionisation energies were on average 0.4 eV off in HSE06 and 0.8 in r²SCAN, and up to 1.1 and 1.7 too low (MgO), and seven faces' affinities 0.3 and 0.4 eV off on average, and up to 0.9 and 1.2; the surface energy is untested."}, "notes": ["The band edges are the crystal's own, and leave out the face's states in the gap.", "The cut breaks 12.3 Y–O (2.30 to 2.46 Å) and 2.5 Cu–O (1.85 Å) bonds per nm², for the two new faces together.", "The slab is bare and stoichiometric. A learned potential (PET-OMat) chose its cut and starting positions, from which r²SCAN relaxed it, with its middle held. A reconstruction may have been missed.", "The remaining notes are on the crystal's structure and ground state.", "In our tests on oxides and fluorides of Cu or Ag that is beyond divalent, the gap in r²SCAN was typically 45 to 65% narrower than HSE06's, which may itself be too wide."], "caution": "The crystal's structure or ground state is in some doubt; see the notes after the results.", "structure": {"cell": {"a": 3.749, "b": 12.207, "c": 5.274}, "sites": [["Y", "4d", 0.2442, 0.0823, 0.25], ["Cu", "4d", 0.4153, 0.8266, 0.25], ["O", "4c", 0.3449, 0.25, 0], ["O", "8e", 0.2454, 0.5814, 0.5114]], "relaxed_in": "r²SCAN", "starting_structure": "a calculated one from the Alexandria database", "slab": {"atoms": 120, "thickness_A": 17.8, "surface_cell": {"a": 6.47, "b": 12.77, "gamma": 80.2}}}, "values": {"surface_energy_J_per_m2": 1.05, "ionisation_energy_eV": 6.48, "electron_affinity_eV": 5.14, "ionisation_energy_hse06_eV": 7.26, "electron_affinity_hse06_eV": 4.72, "gap_at_face_eV": 0.76, "filled_surface_states_above_valence_top_eV": 0.34, "empty_surface_states_below_conduction_bottom_eV": 0.24, "tensile_surface_stress_averaged_over_directions_N_per_m": 1.9, "outer_atoms_move_out_from_slab_middle_A": {"O": -0.12}}, "ground_state": {"method": "r²SCAN", "program": "dft", "energy_above_hull_meV_per_atom": 8, "magnetic_order": "none"}, "notes_on_the_results": {"notes": ["The remaining notes are on the crystal's structure and ground state.", "Only estimates put some other structures of this formula higher, so one may still be lower. They rest partly on a stored DFT result in the DFT code's r²SCAN+rVV10, shifted by a fit to the scale of the DFT code's r²SCAN, and partly on structures that a learned potential relaxed, and DFT didn't."]}, "run_times": {"this_property": ["The learned potential PET-OMat, first guess at the structure, which DFT may not use (20 atoms): 13 s on 4 vCPUs (AMD EPYC).", "The learned potential PET-OMat, screening and relaxations of candidate slabs, 3 runs (at most 128 atoms): from 86 s (1 face) to 14 min (13 faces) on 16 vCPUs, summing to 17 min.", "r²SCAN relaxation in a fixed cell, 6 runs (cell with vacuum): from 11 s (20 atoms, 20 k-points, 5 steps) to 1.7 min (120 atoms, 8 k-points, 5 steps) on 16 vCPUs (AMD EPYC), summing to 4.4 min.", "r²SCAN single point, 7 runs (cell with vacuum): from 17 s (60 atoms, 8 k-points) to 1.8 min (120 atoms, 15 k-points) on 16 vCPUs (AMD EPYC), summing to 5.0 min.", "r²SCAN single point, 5 runs (20 atoms): from 11 s (20 k-points, cell with vacuum) to 46 s (180 k-points) on 4 vCPUs (AMD EPYC), summing to 2.1 min.", "r²SCAN single point with band energies, 3 runs (cell with vacuum): from 34 s (40 atoms, 48 k-points, bands at 33 k-points) to 3.2 min (120 atoms, 15 k-points, bands at 17 k-points) on 16 vCPUs (AMD EPYC), summing to 5.1 min.", "r²SCAN single point with band energies, 2 runs (20 atoms, bands at 1 k-point): 12 s (32 k-points) and 16 s (72 k-points) on 4 vCPUs (AMD EPYC).", "HSE06 single point with band energies (20 atoms, 72 k-points, bands at 5 k-points): 34 s on 16 vCPUs (AMD EPYC).", "HSE06 single point, 3 runs (cell with vacuum): from 23 s (20 atoms, 20 k-points) to 3.8 min (80 atoms, 6 k-points) on 16 vCPUs (AMD EPYC), summing to 6.7 min.", "Together these used 11 vCPU-hours.", "These runs were for 3 cuts of its faces together."]}}